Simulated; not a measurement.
{"formula": "Nb6Mn5Ru", "space_group": "Immm", "property": "relaxed structure and formation energy", "method": {"name": "r²SCAN", "program": "dft", "known_error": "On alloys and other crystals with few anions or none in our tests, it missed measured formation enthalpies by 0.05 eV per atom and volumes by 1.5% on average. Its competing phases and elements may have used any of our builds. Put on one zero, their energies agreed within 0.13 meV per atom in nine of ten, but about one magnetic run in fifty ended in another state."}, "notes": ["A learned potential took the relaxation's first steps, and DFT finished it. No distortion of lower symmetry was looked for, except any that an order of spins or orbitals brings, so the crystal may be unstable against one.", "In our tests the cohesive energies of 22 transition metals missed by 0.4 eV per atom on average, and a compound carries its elements' errors in proportion.", "The states at the Fermi level are averaged over about 0.1 eV.", "A label such as Nb1 counts that element's sites, in the structure's order.", "The formation energy is relative to bcc Nb, antiferromagnetic δ-Mn (lower in r²SCAN than its usual form) and hcp Ru.", "Our list of phases has no other structure of this formula, so none was compared."], "structure": {"cell": {"a": 4.345, "b": 6.145, "c": 13.02}, "sites": [["Nb", "4g", 0, 0.2438, 0], ["Nb", "8l", 0, 0.2529, 0.3306], ["Mn", "2b", 0, 0.5, 0.5], ["Mn", "4i", 0, 0, 0.1665], ["Mn", "4j", 0.5, 0, 0.3334], ["Ru", "2c", 0.5, 0.5, 0]], "relaxed_in": "r²SCAN", "before_relaxation": {"source": "a calculated one from the Alexandria database", "space_group": "Immm", "cell": {"a": 4.379, "b": 6.179, "c": 13.094}, "sites": [["Nb", "4g", 0, 0.2436, 0], ["Nb", "8l", 0, 0.253, 0.3306], ["Mn", "2b", 0, 0.5, 0.5], ["Mn", "4i", 0, 0, 0.1665], ["Mn", "4j", 0.5, 0, 0.3334], ["Ru", "2c", 0.5, 0.5, 0]]}}, "values": {"formation_energy_eV_per_atom": -0.032, "energy_above_hull_meV_per_atom": 87, "cohesive_energy_eV_per_atom": 5.12, "band_gap_eV": 0.0, "states_at_fermi_level_per_eV_per_atom": 0.32, "unenhanced_sommerfeld_coefficient_mJ_per_K2_per_mol_of_atoms": 0.77, "density_g_per_cm3": 8.91, "volume_Å3_per_atom": 14.49, "magnetic_order": "none", "dimensions_of_bonding": 3, "is_polar": false, "nearest_neighbours_Å": {"Nb–Mn": 2.62, "Nb–Ru": 2.68}, "neighbours": {"Nb1": "6 Mn (2 at 2.63, 2 at 2.64 and 2 at 2.68 Å), 2 Ru at 2.68 Å and 6 Nb (1 at 3.00, 4 at 3.10 and 1 at 3.15 Å)", "Nb2": "7 Mn at 2.62 to 2.68 Å, 1 Ru at 2.70 Å and 6 Nb at 3.02 to 3.11 Å", "Mn1": "8 Nb (4 at 2.64 and 4 at 2.68 Å), 4 Mn at 3.07 Å and 2 Ru at 3.07 Å", "Mn2": "8 Nb (2 at 2.63, 2 at 2.64 and 4 at 2.65 Å) and 6 Mn at 3.07 Å", "Mn3": "8 Nb (2 at 2.62, 4 at 2.67 and 2 at 2.68 Å), 2 Ru at 3.07 Å and 4 Mn at 3.07 Å", "Ru": "8 Nb (4 at 2.68 and 4 at 2.70 Å) and 6 Mn at 3.07 Å"}, "lowest_mixture_of_other_formulas": [{"formula": "NbMn2", "space_group": "P6_3/mmc", "share_of_atoms": 0.625, "formation_energy_eV_per_atom": -0.055, "structure_is_from": "the Materials Project"}, {"formula": "Nb3Ru", "space_group": "P4/mmm", "share_of_atoms": 0.292, "formation_energy_eV_per_atom": -0.247, "structure_is_from": "OQMD"}, {"formula": "Nb7Ru", "space_group": "I4/mmm", "share_of_atoms": 0.083, "formation_energy_eV_per_atom": -0.143, "structure_is_from": "Alexandria"}], "energy_above_that_mixture_meV_per_atom": 87}, "notes_on_the_results": {"notes": ["The hull is built from a list of measured and predicted phases of these elements, in the same method. Most of those were relaxed by a learned potential and then loosely by DFT, which in a few left the potential's cell as it was. Where a further search of such a phase's structure and magnetic order ended lower and lowers the hull, that result counts.", "No lower state came from starting with parallel or opposed spins."]}, "run_times": {"relaxation_and_ground_state": ["The learned potential PET-OMat, first guess at the structure, which DFT may not use (12 atoms): 10 s on 4 vCPUs (AMD EPYC).", "r²SCAN single point, 10 runs (12 atoms): from 15 s (243 k-points, light settings) to 64 s (243 k-points, spin-polarised, light settings) on 4 vCPUs (AMD EPYC), summing to 6.1 min.", "r²SCAN single point, 8 runs: from 12 s (12 atoms, 540 k-points) to 44 s (24 atoms, 160 k-points, spin-polarised, light settings) on 16 vCPUs (AMD EPYC), summing to 3.2 min.", "r²SCAN relaxation, 4 runs (12 atoms): from 12 s (240 k-points, 5 steps) to 33 s (192 k-points, spin-polarised, 9 steps) on 16 vCPUs (AMD EPYC), summing to 84 s.", "r²SCAN single point (12 atoms, 240 k-points, spin-polarised, light settings): 22 s on 16 vCPUs (AMD EPYC).", "r²SCAN single point with band energies (12 atoms, 243 k-points, bands at 220 k-points): 14 s on 16 vCPUs (AMD EPYC).", "Together these used 1.8 vCPU-hours."]}}